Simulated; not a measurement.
{"formula": "Ta3Ga2", "space_group": "P4/mbm", "property": "Seebeck coefficient against doping and temperature", "of": {"carriers": "electrons"}, "method": {"name": "Boltzmann equation at a constant relaxation time, on HSE06's bands with spin–orbit coupling, as our own script fitted them to its levels and r²SCAN's", "program": "The DFT code and BoltzTraP2 26.3.1", "known_error": "In our tests on five undoped semimetals at 300 K, it had the wrong sign in two, and missed the measured coefficients by 8 to 79 μV/K, while it gave another, Fe₂VAl, a false gap of about 1 eV. In later tests with the DFT code on ScAs and WSi₂, whose bands overlap by over 1 eV, it had the right signs, and missed their small coefficients by up to 7 μV/K. Our only test on a doped crystal whose bands overlap by over 0.1 eV in r²SCAN was Cu₃SbSe₄, which is really a semiconductor, and there it missed measured coefficients by up to 370 μV/K."}, "notes": ["Each mass is that of one parabolic band with as many electrons and the same conductivity or Seebeck coefficient. Those are of the electrons alone, and count the undoped crystal's own among them. The Seebeck mass is null where no such band was found.", "The values without an axis are for grains of all orientations side by side.", "While one sign of carrier conducts, the coefficient depends on how the relaxation time changes with energy, and not on its length. The second set of values has scattering in proportion to the density of states, which in doped crystals missed measurements by more, nearly always falling short, and sometimes had the wrong sign. Among undoped semimetals it had the measured sign in CoSi, NbP, NbAs, TaAs and ScAs, but on r²SCAN's bands not in Fe₂VAl.", "Doping only moves the Fermi level in the static crystal's bands, which is crude at 10²¹ per cm³. Phonon drag and polarons are left out, and whether the crystal can be so doped or so heated isn't calculated."], "caution": "Some of these results are doubtful; see the notes after them.", "values": {"net_doping_per_cm3": [1e+18, 1e+19, 1e+20, 1e+21], "seebeck_coefficient_microvolt_per_K": {"300 K": [8, 8, 8, 9], "600 K": [15, 15, 15, 17], "900 K": [21, 21, 21, 22]}, "seebeck_coefficient_with_scattering_by_density_of_states_microvolt_per_K": {"300 K": [7, 7, 7, 7], "600 K": [10, 10, 10, 11], "900 K": [10, 10, 10, 12]}, "seebeck_coefficient_by_axis_microvolt_per_K": {"a": {"300 K": [5, 5, 5, 5], "600 K": [10, 10, 10, 9], "900 K": [14, 14, 14, 12]}, "c": {"300 K": [9, 9, 10, 13], "600 K": [18, 19, 19, 23], "900 K": [26, 26, 26, 30]}}, "conductivity_over_relaxation_time_1e18_per_ohm_m_s": {"300 K": [310, 310, 300, 290], "600 K": [300, 300, 300, 280], "900 K": [300, 300, 300, 280]}, "conductivity_over_relaxation_time_by_axis_1e18_per_ohm_m_s": {"a": {"300 K": [190, 190, 190, 180], "600 K": [190, 190, 190, 180], "900 K": [190, 190, 190, 190]}, "c": {"300 K": [540, 540, 530, 490], "600 K": [530, 530, 530, 480], "900 K": [520, 520, 520, 480]}}, "undoped_seebeck_coefficient_microvolt_per_K": {"300 K": 8, "600 K": 15, "900 K": 21}, "undoped_seebeck_coefficient_with_scattering_by_density_of_states_microvolt_per_K": {"300 K": 7, "600 K": 10, "900 K": 10}, "undoped_seebeck_coefficient_by_axis_microvolt_per_K": {"a": {"300 K": 5, "600 K": 10, "900 K": 14}, "c": {"300 K": 9, "600 K": 18, "900 K": 26}}, "undoped_conductivity_over_relaxation_time_1e18_per_ohm_m_s": {"300 K": 310, "600 K": 300, "900 K": 300}, "undoped_conductivity_over_relaxation_time_by_axis_1e18_per_ohm_m_s": {"a": {"300 K": 190, "600 K": 190, "900 K": 190}, "c": {"300 K": 540, "600 K": 530, "900 K": 520}}, "undoped_carriers_of_each_sign_per_cm3": {"300 K": 6.4e+21, "600 K": 6.4e+21, "900 K": 6.4e+21}, "fermi_level_above_the_conduction_band_bottom_eV": {"300 K": [1.65, 1.65, 1.66, 1.72], "600 K": [1.65, 1.65, 1.66, 1.72], "900 K": [1.66, 1.66, 1.66, 1.72]}, "conductivity_mass_in_electron_masses": {"300 K": [1.5, 1.5, 1.5, 1.6], "600 K": [1.5, 1.5, 1.5, 1.6], "900 K": [1.5, 1.5, 1.5, 1.6]}, "seebeck_mass_in_electron_masses": {"300 K": [null, null, null, null], "600 K": [null, null, null, null], "900 K": [null, null, null, null]}, "overlap_of_these_bands_eV": 2.59}, "structure": {"cell": {"a": 6.854, "c": 3.495}, "sites": [["Ta", "2a", 0, 0, 0], ["Ta", "4h", 0.1753, 0.6753, 0.5], ["Ga", "4g", 0.3744, 0.8744, 0]], "relaxed_in": "r²SCAN", "starting_structure": "a calculated one from the Materials Project"}, "ground_state": {"method": "r²SCAN", "program": "dft", "energy_above_hull_meV_per_atom": 0, "magnetic_order": "none"}, "notes_on_the_results": {"notes": ["The bands are r²SCAN's, corrected by a fit to HSE06's own levels at 51 k-points. Near the edges the fit misses a point that is left out of it by about 15 meV, on average.", "The bands have an overlap of 2.59 eV, against an overlap of 2.23 eV in r²SCAN with spin–orbit coupling. A narrow gap or an overlap can change much with the method, and these results with it. HSE06 was made self-consistent on a thin k-mesh, which can widen a narrow gap by about 0.05 eV.", "Within 0.3 eV of their bottom, the conduction bands have minima at A (one valley). Valleys with a barrier of under 15 meV between them count as one.", "BoltzTraP2 interpolated the bands from 685 k-points that symmetry leaves distinct, and misses further points in and around the overlap by about 6 meV.", "If the real crystal has a gap, even HSE06 may leave it too narrow or closed, since the structure was relaxed without one, which can move the bonds that set it.", "The undoped crystal's own electrons and holes change the coefficient by 10 μV/K or more up to 10²¹ per cm³ at 300 K, up to 10²¹ at 600 K and up to 10²¹ at 900 K, and the second set's often at heavier doping and lower temperature too. Those values, of which some even have their sign reversed, hang on the overlap, and on giving electrons and holes the same relaxation time.", "The undoped values hang on the overlap, and the coefficient above all on the assumption that electrons and holes have the same relaxation time.", "No doping that was calculated gives the coefficient the carriers' own sign, so they have no power factor."]}, "run_times": {"this_property": ["r²SCAN+SOC single point with band energies, 12 runs (10 atoms, 300 k-points): from 18 s (bands at 9 k-points) to 37 s (bands at 82 k-points) on 16 vCPUs (AMD EPYC), summing to 5.6 min.", "Gaussian-process model of a hybrid's correction to the bands, 4 runs: 1 to 2 s each on 4 vCPUs (AMD EPYC), summing to 6 s.", "HSE06+SOC single point with band energies, 4 runs (10 atoms, 45 k-points, light settings): from 5.5 min (bands at 9 k-points) to 10 min (bands at 12 k-points) on 16 vCPUs (AMD EPYC), summing to 29 min.", "BoltzTraP2, band interpolation and Boltzmann transport (10 atoms, 23 bands, 685 irreducible k-points): 24 s on 4 vCPUs (AMD EPYC).", "BoltzTraP2, band interpolation and search for valleys (10 atoms, 23 bands, 685 irreducible k-points): 14 s on 4 vCPUs (AMD EPYC).", "Together these used 9.3 vCPU-hours."]}}